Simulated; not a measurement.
{"formula": "Y6Ni2Sb", "space_group": "Immm", "property": "orbital make-up of the electronic states", "method": {"name": "r²SCAN, with Löwdin's projections of the states", "program": "our DFT code", "known_error": "In our tests on 61 crystals, our DFT code and VASP agreed within 0.05 eV on a centre and 1 point on a share nine times in ten, but another choice of orbitals often changes a share by 10 to 60% of itself, and typically moves a centre by 0.1 eV, or by 0.3 for an early metal's d and 0.7 for a metal's p."}, "notes": ["Our DFT code projects the states on free atoms' orbitals, made orthogonal by Löwdin's method, and our own script averages over energy, so counts and shares are approximate.", "A shell's centre is the mean energy of the middle 80% of its filled states, over all its element's atoms, and its marks are the means around their 10% and 90% points. Its count includes its share of the bonds, so a formally empty shell has one too.", "Energies are from the Fermi level, and states are counted down to −12 eV, or −17 for Y 4d, Sb 5s and Sb 5p. A shell may have gaps between its marks, so its centre is a mean and needn't be a level. Weight in a distant band can pull a mark far out, and the centre too.", "Densities of states are of both spins, and are converged to about 5%, except beside narrow peaks and in dips. Those at the Fermi level are averaged over about 0.1 eV, so beside a steep edge they take in its tail.", "The rest of the states lies in shells that aren't named, such as most elements' outer s, or in no orbital, as between the atoms. Most metals' empty p shells aren't projected on, so their neighbours' counts and shares take in part of that weight.", "The d shell of Y is wide enough to take in part of the neighbours' states, so its weight in the filled states and at the Fermi level can be too high.", "These states are calculated without spin–orbit coupling, which would split Sb 5p."], "structure": {"cell": {"a": 9.297, "b": 9.861, "c": 10.163}, "sites": [["Y", "8l", 0, 0.2943, 0.2243], ["Y", "8m", 0.189, 0, 0.1725], ["Y", "8n", 0.2966, 0.3202, 0], ["Ni", "4g", 0, 0.1432, 0], ["Ni", "4i", 0, 0, 0.3757], ["Sb", "2b", 0, 0.5, 0.5], ["Sb", "2d", 0.5, 0, 0.5]], "relaxed_in": "r²SCAN", "starting_structure": "a calculated one from the Alexandria database"}, "values": {"filled_shells": {"Y 4d": {"electrons_per_atom": 2.1, "centre_eV": -1.62, "lower_mark_eV": -3.7, "upper_mark_eV": -0.2}, "Ni 3d": {"electrons_per_atom": 8.9, "centre_eV": -2.02, "lower_mark_eV": -2.6, "upper_mark_eV": -1.2}, "Sb 5s": {"electrons_per_atom": 1.5, "centre_eV": -10.0, "lower_mark_eV": -10.1, "upper_mark_eV": -8.3}, "Sb 5p": {"electrons_per_atom": 3.8, "centre_eV": -3.32, "lower_mark_eV": -4.3, "upper_mark_eV": -1.6}}, "states_at_the_fermi_level_per_eV_per_atom": 0.83, "mean_states_per_eV_per_atom_in_ranges_from_the_fermi_level": {"−1.5 to 0 eV": 0.8, "−0.3 to 0 eV": 0.92, "0 to 0.3 eV": 0.76, "0 to 1.5 eV": 1.18}, "shares_at_the_fermi_level_percent": {"Y 4d": 70, "Ni 3d": 10, "Sb 5p": 2, "Sb 5s": 1, "the rest": 17}, "states_at_the_fermi_level_per_eV_per_atom_of_its_element": {"Y 4d": 0.88, "Ni 3d": 0.38, "Sb 5s": 0.039, "Sb 5p": 0.18}}, "ground_state": {"method": "r²SCAN", "program": "our DFT code", "energy_above_hull_meV_per_atom": 63, "magnetic_order": "none"}, "notes_on_the_results": {"notes": ["Within 1.5 eV of the Fermi level the density of states, per eV and atom and averaged over about 0.1 eV, is highest (1.74) at +1.00 eV. Within 1.5 eV of the Fermi level it is lowest (0.55) at −0.80 eV."]}, "run_times": {"this_property": ["Our DFT code, r²SCAN single point with density of states (18 atoms, 6×6×6 k-mesh, 10×10×10 k-mesh for the density of states): 2.8 min on 16 vCPUs (Intel Xeon)."]}}